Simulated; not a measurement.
{"subject": "A step of wet etching: the Mo–N bond of MoO₂(OH)–NHMoO₂OH, attacked in water by OH⁻, with 3 further water molecules", "context": "The cluster is a free molecule that stands for one site of the oxidised surface of a nitride of Mo, with no lattice to hold it. A metal starts with at most four neighbours here, fewer than it has in many solids, and so may react far more easily than its film. Its levels include its uptake of water, which is taken to be fast, so they aren't like for like with a nonmetal's. It can take up only the case's own few waters, which it shares with any second metal, so it may still have too few. The etchant is met in TMAH, KOH and ammonia baths. Clusters and etchants are crossed systematically, so this needn't be a workable etch, and one step's rate isn't a film's etch rate.", "cluster_smiles": "[O]=[Mo](=[O])([OH])[NH:2][Mo:1](=[O])(=[O])[OH]", "etchant_smiles": "[OH-:3]", "numbered_atoms": "1 is the centre, 2 leaves it, and 3 or an atom like it attacks. Protons on N, O, S and halogens are free to move, so the names are of the starting forms.", "total_charge": -1, "method": {"search": "A learned potential (OrbMol-v2), with a correction for the solvent that we fitted to DFT, searched at random for the complexes, intermediates and saddles, with protons passing directly or by way of the other molecules. It kept only paths on which the named etchant breaks the named bond, though a water may bind the centre too, and which leave the cluster's other bonds whole. So an attack by another of the molecules, on another bond or on a capping group may be faster. It also left out structures with a further bridge to a metal, which can be much lower. Most of that search ran on a quicker network that we taught to copy the potential, which then refined the lowest. A second search tried more of the waters on each metal, and other ways of sharing them and their protons, at the minima and saddles of the likelier paths, and a third did so again at those that then seemed to decide the barrier. DFT converged those that seemed clearly lower, and ωB97M-V chose among them. B3LYP-D4 binds each of a metal's ligands about 10 kJ/mol more weakly than ωB97M-V. That, and its liking for H₃O⁺, were then allowed for in choosing those forms, the paths and the side wells. All structures are closed shells, so no path by way of radicals, or of the solid's own electrons and holes, was searched.", "structures_and_vibrations": "B3LYP-D4 in PySCF, in a C-PCM continuum of water with SMD's radii (but at least 2 Å for metals), then converged the lowest candidates, followed each saddle downhill to both its ends by relaxations in short steps, and gave the vibrations, by differences of its forces. Its basis is def2-SVP on H to F, and def2-TZVP on heavier atoms without the main groups' f functions, with diffuse functions on N, chalcogens and halogens. Every structure, vibration and energy here is from DFT or beyond. ", "energies": "Final energies are single points by PySCF, in the def2-TZVPD basis with density fitting, in SMD's continuum of water at 25 °C, with SMD18's radii for Br and I and at least 2 Å for each metal. Elements past Kr have def2's scalar-relativistic core potentials, and there is no other relativity, no spin–orbit coupling and no counterpoise correction. The second continuum is C-PCM, with 1.2 times the van der Waals radii (1.32 Å for H, and at least 2.4 Å for metals) and no surface tensions. The values in a vacuum are on the same structures. There most ions with two or more negative charges don't bind their last electrons, which only the basis holds in. CCSD(T) is a composite estimate of its basis limit in a vacuum, with ωB97M-V's solvation energy added: Hartree–Fock in quadruple zeta, MP2's correlation extrapolated from triple and quadruple zeta (both by PySCF), and Psi4's DLPNO-CCSD(T) less its local MP2 in triple zeta, with its normal cut-offs, but for a tight one on pairs and looser ones on triples. The bases are jun-cc-pV(n+d)Z for H, B to F and Al to Cl, cc-pwCVnZ for the d block, and aug-cc-pwCVnZ less its highest diffuse shell for the heavier p block, with core potentials from Cu on. The d block's outer cores and the heavier p block's d shells are correlated, and other cores are frozen. On 14 small reactions of ours, the local approximation was 0.014 eV (0.6% of their mean size) from canonical CCSD(T) on average, and at most 0.04 eV (3%), and bound every complex a little too weakly.", "charges_and_bond_orders": "Charges, Wiberg's bond orders (both in intrinsic atomic orbitals) and frontier levels are ωB97M-V's in SMD. Atoms are numbered by their lines in that point's own structure, and angles are in degrees.", "free_energies": "A free energy adds to each method's energy the zero-point and thermal terms of a rigid rotor and harmonic oscillator, with Grimme's free-rotor entropy for soft modes, at 1 mol/L. Each state is the lowest arrangement that was found for it, with no symmetry number or entropy of conformers, so values are for one bond. Changes of conformer and of hydrogen bonds, the moves of protons away from an intermediate's centre or within the reactants' and products' complexes, and a metal's uptake of water are all taken to be fast.", "barriers_and_rates": "The barrier is the largest rise in free energy along the path, from the separate reactants, their complex, or any intermediate that is reached before that rise's top. B3LYP-D4, with estimated thermal terms, judges which minima off the path are so reached. But where such a minimum seemed deep enough to raise the barrier, and its way in lay within about 30 kJ/mol of that top, ωB97M-V at 25 °C settles it for all methods. Every method's barrier is along the path that is lowest by ωB97M-V, which needn't be its own lowest. Rates are Eyring's, with no tunnelling or recrossing. The continuum is that of pure water at 25 °C at every temperature, which is a rough stand-in for a hot or concentrated bath, and its own entropy is counted in the energy. Bringing molecules together costs a gas's entropy here, so a barrier from the separate reactants probably grows too fast with temperature, by roughly 15 kJ/mol in 100 K, and these rates give no reliable activation energy."}, "known_errors": "These calculations missed their check against measurements, in every method. On 31 measured rates of molecules in water, ωB97M-V's barriers are 13 kJ/mol (17%) off on average, which is over a hundredfold in rate. It orders 49 of 53 clearly different pairs of molecules' rates rightly, but its differences are about as far off as the measured ones are large. Against 19 etch rates of Si, Ge and their compounds, each taken as one site's barrier, it's 27 kJ/mol (30%) off, and orders only 16 of 21 clear pairs rightly, so it doesn't predict selectivities. Its 22 activation energies are 30 kJ/mol (51%) too low on average. No molecule tested an oxidation, fluoride's attack on Si, or any bond of Si or Ge but Si–O, and nothing tested HfO₂, ZrO₂, a low-k film or any III–V compound but AlN. For metals, ωB97M-V's barriers are 15 kJ/mol (29%) too low on average for eight exchanges on dissolved Al and Ga. Against nine etch rates of metals' oxides they are 44 (54%) too low, and order only 8 of 14 clear pairs rightly. Water's own path also runs in such a bath, so a barrier above water's doesn't mean that this etchant slows the step. In our own tests, three new searches in place of the one, with an earlier and less thorough way of following them up, moved 102 barriers by 4 kJ/mol (6%) on average, 13 of them by over 10, and by at most 26. Converging and vibrating the structures again in a triple-zeta basis on every atom moved 21 smaller cases' barriers by 1.2 kJ/mol (1.4%) on average, and by at most 4. The forces leave out the grid's response. Adding it, on a finer grid, moved 34 structures' free energies by 0.3 kJ/mol on average (0.4% of a typical barrier), and by at most 3.", "separate_reactants": {"about": "The zero of every level is the cluster alone at 1 mol/L, and the etchant together with its waters at 1 mol/L, each in the continuum. Its metal has taken up no more water there, so the other levels include any that it then binds.", "cluster": {"centre": "Mo6", "centre's_charge": 1.9, "centre's_neighbours": [{"atoms": "Mo6–N5", "group": "NH(Mo), which leaves", "length_ang": 1.949, "bond_order": 0.83, "charge": -0.98, "hydrogen_bonds_accepted": 0}, {"atoms": "Mo6–O7", "group": "O", "length_ang": 1.699, "bond_order": 1.72, "charge": -0.62, "hydrogen_bonds_accepted": 0, "angle_from_the_leaving_atom": 108}, {"atoms": "Mo6–O8", "group": "O", "length_ang": 1.699, "bond_order": 1.72, "charge": -0.62, "hydrogen_bonds_accepted": 0, "angle_from_the_leaving_atom": 108}, {"atoms": "Mo6–O9", "group": "OH", "length_ang": 1.877, "bond_order": 0.84, "charge": -0.78, "hydrogen_bonds_accepted": 0, "angle_from_the_leaving_atom": 111}], "highest_filled_eV": -10.605, "lowest_empty_eV": -0.742}, "etchant_with_its_waters": {"molecules": "OH⁻ + 3 H₂O", "highest_filled_eV": -9.85}}, "mechanism": "hydrolysis, in which the metal's uptake of water isn't counted as a step of its own", "lowest_path_found": [{"point": "the reactants' complex", "molecules": "Mo₂H₆NO₈⁻ + 2 H₂O", "free_energy_at_25_C_kJ_per_mol": {"ωB97M-V": -81.3, "PBE0-D3(BJ)": -79.1, "r²SCAN-D4": -93.1, "LC-ωPBE-D3(BJ)": -79.1, "ωB97M-V in C-PCM": -103.1}, "energy_without_thermal_terms_by_ωB97M-V_kJ_per_mol": -187.5, "centre": "Mo6", "centre's_charge": 1.82, "centre's_neighbours": [{"atoms": "Mo6–N5", "group": "NH₂(Mo), which leaves", "length_ang": 2.147, "bond_order": 0.47, "charge": -0.97, "hydrogen_bonds_accepted": 0}, {"atoms": "Mo6–O7", "group": "O", "length_ang": 1.726, "bond_order": 1.58, "charge": -0.73, "hydrogen_bonds_accepted": 0, "angle_from_the_leaving_atom": 119}, {"atoms": "Mo6–O8", "group": "O", "length_ang": 1.735, "bond_order": 1.53, "charge": -0.71, "hydrogen_bonds_accepted": 1, "angle_from_the_leaving_atom": 94}, {"atoms": "Mo6–O9", "group": "O", "length_ang": 1.738, "bond_order": 1.49, "charge": -0.74, "hydrogen_bonds_accepted": 1, "angle_from_the_leaving_atom": 117}, {"atoms": "Mo6–O13", "group": "OH₂", "length_ang": 2.514, "bond_order": 0.14, "charge": -0.78, "hydrogen_bonds_accepted": 0, "angle_from_the_leaving_atom": 72}]}, {"point": "saddle 1", "what": "Between the two ends of its descents, Mo6–N5 breaks.", "unstable_mode_per_cm": "103i", "that_mode_mostly_changes": ["N5–Mo6"], "free_energy_at_25_C_kJ_per_mol": {"ωB97M-V": -78.1, "PBE0-D3(BJ)": -73.9, "r²SCAN-D4": -91.4, "LC-ωPBE-D3(BJ)": -74.5, "ωB97M-V in C-PCM": -108.4}, "energy_without_thermal_terms_by_ωB97M-V_kJ_per_mol": -167.2, "centre": "Mo6", "centre's_charge": 1.88, "centre's_neighbours": [{"atoms": "Mo6–N5", "group": "NH₂(Mo), which leaves", "length_ang": 3.207, "bond_order": 0.05, "charge": -0.95, "hydrogen_bonds_accepted": 0}, {"atoms": "Mo6–O7", "group": "O", "length_ang": 1.711, "bond_order": 1.69, "charge": -0.65, "hydrogen_bonds_accepted": 0, "angle_from_the_leaving_atom": 84}, {"atoms": "Mo6–O8", "group": "O", "length_ang": 1.711, "bond_order": 1.66, "charge": -0.67, "hydrogen_bonds_accepted": 0, "angle_from_the_leaving_atom": 170}, {"atoms": "Mo6–O9", "group": "OH", "length_ang": 1.895, "bond_order": 0.8, "charge": -0.83, "hydrogen_bonds_accepted": 0, "angle_from_the_leaving_atom": 69}, {"atoms": "Mo6–O10", "group": "OH", "length_ang": 1.881, "bond_order": 0.83, "charge": -0.82, "hydrogen_bonds_accepted": 0, "angle_from_the_leaving_atom": 74}, {"atoms": "Mo6–O12", "group": "OH₂", "length_ang": 2.442, "bond_order": 0.17, "charge": -0.77, "hydrogen_bonds_accepted": 0, "angle_from_the_leaving_atom": 84}]}, {"point": "the products' complex", "molecules": "MoH₇NO₅ + MoHO₄⁻ + H₂O", "free_energy_at_25_C_kJ_per_mol": {"ωB97M-V": -149.3, "PBE0-D3(BJ)": -142.5, "r²SCAN-D4": -165.9, "LC-ωPBE-D3(BJ)": -148.5, "ωB97M-V in C-PCM": -171.8}, "energy_without_thermal_terms_by_ωB97M-V_kJ_per_mol": -251.0, "centre": "Mo6", "centre's_charge": 1.89, "centre's_neighbours": [{"atoms": "Mo6–N5", "group": "NH₃(Mo), which leaves", "length_ang": 5.717, "bond_order": 0, "charge": -0.8, "hydrogen_bonds_accepted": 0}, {"atoms": "Mo6–O7", "group": "O", "length_ang": 1.73, "bond_order": 1.55, "charge": -0.76, "hydrogen_bonds_accepted": 0}, {"atoms": "Mo6–O8", "group": "O", "length_ang": 1.743, "bond_order": 1.44, "charge": -0.78, "hydrogen_bonds_accepted": 1}, {"atoms": "Mo6–O9", "group": "OH", "length_ang": 1.88, "bond_order": 0.82, "charge": -0.84, "hydrogen_bonds_accepted": 0}, {"atoms": "Mo6–O10", "group": "O", "length_ang": 1.763, "bond_order": 1.32, "charge": -0.81, "hydrogen_bonds_accepted": 2}]}], "barrier": {"at_25_C_kJ_per_mol": {"ωB97M-V": 3.1, "PBE0-D3(BJ)": 5.2, "r²SCAN-D4": 1.8, "LC-ωPBE-D3(BJ)": 4.6, "ωB97M-V in C-PCM": 0.0}, "range_over_the_methods_kJ_per_mol": 5.2, "by_ωB97M-V_it_runs": "from the reactants' complex to saddle 1", "its_parts_by_ωB97M-V_kJ_per_mol": {"energy_in_a_vacuum": 15.9, "the_continuum": 4.4, "zero_point_energy": -14.0, "thermal_enthalpy": 2.1, "minus_T_times_entropy": -5.2}, "the_same_rise_by_the_structures'_B3LYP-D4_kJ_per_mol": 3.2}, "rates": [{"celsius": 25, "barrier_by_ωB97M-V_kJ_per_mol": 3.1, "log10_of_the_rate_per_second_with_1_mol_per_L_of_etchant": {"ωB97M-V": 12.2, "PBE0-D3(BJ)": 11.9, "r²SCAN-D4": 12.5, "LC-ωPBE-D3(BJ)": 12.0, "ωB97M-V in C-PCM": 12.8}}, {"celsius": 80, "barrier_by_ωB97M-V_kJ_per_mol": 2.4, "log10_of_the_rate_per_second_with_1_mol_per_L_of_etchant": {"ωB97M-V": 12.5, "PBE0-D3(BJ)": 12.2, "r²SCAN-D4": 12.7, "LC-ωPBE-D3(BJ)": 12.3, "ωB97M-V in C-PCM": 12.9}}], "net_reaction": {"about": "That bond's reaction with the neutral reagent, between separate molecules in the continuum with no explicit water, each at 1 mol/L but for water, which is pure. The form of [NH2][Mo](=[O])(=[O])[OH] that is used has NH₃(Mo) and O(Mo) in place of the named form's NH₂(Mo) and OH(Mo), since none was found that is clearly lower by ωB97M-V. Against eight measured equilibria, ωB97M-V's net reactions are 28 kJ/mol (109%) too favourable for the four in which HF replaces a borate's OH, and 6 (47%) off on average for the rest.", "smiles": "O + [O]=[Mo](=[O])([OH])[NH][Mo](=[O])(=[O])[OH] >> [NH2][Mo](=[O])(=[O])[OH] + [O]=[Mo](=[O])([OH])[OH]", "free_energy_at_25_C_kJ_per_mol": {"ωB97M-V": -64.9, "PBE0-D3(BJ)": -60.1, "r²SCAN-D4": -68.0, "LC-ωPBE-D3(BJ)": -65.4, "CCSD(T)": -68.4, "ωB97M-V in C-PCM": -64.5}, "energy_without_thermal_terms_by_ωB97M-V_kJ_per_mol": -55.6}, "starts_in_the_search": 10855, "series": ["MO₂(OH)–NHMO₂OH, in which what changes is the element M", "MoO₂(OH)–NHMoO₂OH with each etchant"], "structures_ang": {"the separate cluster": ["O 0.164 -0.481 -2.992", "Mo 0.051 0.493 -1.607", "O 1.577 1.134 -1.212", "O -1.147 1.915 -1.856", "N -0.518 -0.642 -0.127", "Mo -0.017 -0.482 1.750", "O 0.111 1.175 2.108", "O -1.243 -1.191 2.688", "O 1.590 -1.389 2.093", "H -1.884 1.821 -2.487", "H -1.121 -1.439 -0.374", "H 2.438 -0.914 2.017"], "the reactants' complex": ["O -2.185 0.544 -0.850", "Mo -1.384 1.347 0.467", "O -0.622 2.740 -0.254", "O -2.533 1.982 1.586", "N 0.580 0.766 1.216", "Mo 1.995 -0.215 -0.066", "O 3.680 0.109 0.128", "O 1.731 -1.772 0.650", "O 1.563 -0.378 -1.741", "O -1.668 -0.660 1.624", "O -0.821 -2.735 0.217", "O -0.952 -1.506 -2.272", "O 2.007 2.236 -0.627", "H -0.936 -2.421 -0.713", "H 0.449 0.170 2.039", "H -1.396 -1.476 1.098", "H -2.606 -0.784 1.836", "H 0.130 -2.557 0.394", "H 1.013 1.635 1.549", "H -0.030 -1.175 -2.203", "H -1.474 -0.769 -1.884", "H 1.081 2.572 -0.677", "H 2.376 2.346 -1.517"], "saddle 1": ["O 1.143 -1.593 0.546", "Mo -0.102 -1.362 1.777", "O 0.373 -0.109 2.884", "O -0.354 -2.866 2.600", "N -1.750 -0.783 0.905", "Mo -1.065 1.231 -1.495", "O -2.765 1.347 -1.656", "O -0.426 2.306 -2.662", "O -0.919 2.112 0.176", "O -0.840 -0.507 -2.178", "O 1.155 -2.292 -2.062", "O 1.248 0.727 -0.896", "O 1.402 2.090 1.559", "H 1.588 1.364 -0.238", "H -2.255 0.047 1.214", "H -0.072 2.188 0.686", "H -0.044 -1.109 -2.166", "H 1.639 2.843 2.121", "H -2.377 -1.453 0.459", "H 0.781 -3.167 -2.247", "H 1.284 -0.137 -0.414", "H 1.146 1.355 2.165", "H 1.210 -2.233 -1.078"], "the products' complex": ["O -3.037 -1.255 -0.220", "Mo -1.500 -0.953 -0.958", "O -1.758 -1.199 -2.649", "O -0.456 -2.274 -0.441", "N -2.110 1.249 -1.186", "Mo 2.514 -1.104 1.216", "O 3.987 -1.380 2.079", "O 2.831 -0.820 -0.474", "O 1.397 -2.609 1.367", "O 1.669 0.303 1.858", "O 1.089 2.365 0.106", "O 0.407 0.224 -1.367", "O -1.009 0.062 1.144", "H 0.560 1.081 -0.883", "H -2.022 1.759 -0.303", "H 0.631 -2.568 0.708", "H 0.352 2.879 0.470", "H 1.360 1.760 0.836", "H -3.091 1.307 -1.470", "H 1.238 -0.279 -1.203", "H -1.567 1.758 -1.888", "H -1.423 -0.456 1.852", "H -0.061 0.152 1.405"]}, "run_times": ["search by a learned potential (OrbMol-v2) plus a model of solvation, 8 runs (8 to 23 atoms): 18 to 1,164 s each on 16 vCPUs (AMD EPYC, Intel Xeon).", "convergence of saddles, with the descents to their ends, by B3LYP-D4 in C-PCM water, in PySCF, 3 runs (23 atoms): 467 to 1,374 s each on 8 vCPUs (AMD EPYC).", "relaxation of the lowest candidates by B3LYP-D4 in C-PCM water, in PySCF, 5 runs (12 to 23 atoms): 227 to 642 s each on 8 vCPUs (AMD EPYC, Intel Xeon).", "vibrations by B3LYP-D4 in C-PCM water, in PySCF, 6 runs (12 to 23 atoms): 234 to 2,409 s each on 16 vCPUs (AMD EPYC, Intel Xeon).", "def2-TZVPD single points in PySCF, in four functionals in SMD water, and in ωB97M-V also in C-PCM and a vacuum, 6 runs (23 atoms): 728 to 1,016 s each on 8 vCPUs (AMD EPYC, Intel Xeon).", "relaxation of the lowest candidates by B3LYP-D4 in C-PCM water, in PySCF, 4 runs (3 to 11 atoms): 17 to 108 s each on 4 vCPUs (AMD EPYC).", "vibrations by B3LYP-D4 in C-PCM water, in PySCF, 4 runs (3 to 11 atoms): 7 to 119 s each on 4 vCPUs (AMD EPYC).", "search by a learned potential (OrbMol-v2) plus a model of solvation, 3 runs (3 to 8 atoms): 10 to 157 s each on 4 vCPUs (AMD EPYC).", "def2-TZVPD single points in PySCF, in four functionals in SMD water, and in ωB97M-V also in C-PCM and a vacuum, 5 runs (3 to 12 atoms): 18 to 563 s each on 4 vCPUs (AMD EPYC, Intel Xeon)."]}